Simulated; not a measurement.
{"series": "CHCHO* → C2H2* + O*, on the clean faces of conductors", "what_changes": "the face", "about": "These values are gathered from the members' own records, and the series may have further members that aren't given here. A pair of members is compared in the methods that have both. The methods disagree on it if two put it in opposite orders, each by more than any stated margin, and it's otherwise too close to tell if one is within that margin. Signs are counted likewise. A percentage is null where the mean size is within the margin. Agreement between methods doesn't show that they're right.", "quantities": [{"quantity": "the reaction's energy, in eV", "methods_and_checks": ["Plane-wave PAW DFT. rev-vdW-DF2 made the structures and vibrations, from starts that learned potentials proposed, and r²SCAN+rVV10, optB88-vdW and RPBE are single points on those structures. optB88-vdW is close kin to rev-vdW-DF2, so their agreement shows little, and RPBE has no dispersion, so it binds large fragments too weakly. A star marks what is adsorbed. Each fragment is alone in its cell on a clean face, where a film that grows is crowded and rough. Energies are electronic, with no zero-point energy unless they say so. Against 9 binding energies of H, O and small molecules on Ru, Rh and Ir, derived from measurements, the mean absolute error was 0.33 eV (29% of the mean size) in rev-vdW-DF2, 0.49 (43%) in r²SCAN+rVV10, 0.33 (29%) in optB88-vdW and 0.29 (25%) in RPBE. In rev-vdW-DF2, all of them were too strong. RPBE's error is mostly that of NH₃ and two alkanes, which it binds too weakly or not at all. In rev-vdW-DF2, 7 differences between them of over 0.2 eV (0.61 on average) were 25% off, and 100% had the right sign. So rev-vdW-DF2 missed our pass mark (0.2 eV and 25%, with differences under 50% off and 85% right in sign). Trends between faces are barely tested. No measured case had a halogen, a precursor or a large ligand, or was on Mo or a compound."], "members": [{"member": "Co(0001)", "rev-vdW-DF2": -1.04, "r²SCAN+rVV10": -0.91, "optB88-vdW": -1.0, "RPBE": -0.93}, {"member": "Cu(111)", "rev-vdW-DF2": 0.56, "r²SCAN+rVV10": 0.3, "optB88-vdW": 0.61, "RPBE": 0.78}, {"member": "Ir(100)", "rev-vdW-DF2": -0.42, "r²SCAN+rVV10": -0.38, "optB88-vdW": -0.41, "RPBE": -0.44}, {"member": "Ir(111)", "rev-vdW-DF2": -0.07, "r²SCAN+rVV10": -0.15, "optB88-vdW": -0.01, "RPBE": 0.06}, {"member": "Ir(211)", "rev-vdW-DF2": -0.66, "r²SCAN+rVV10": -0.82, "optB88-vdW": -0.54, "RPBE": -0.42}, {"member": "Mo(110)", "rev-vdW-DF2": -2.37, "r²SCAN+rVV10": -2.56, "optB88-vdW": -2.32, "RPBE": -2.31}, {"member": "Mo(111)", "rev-vdW-DF2": -1.26, "r²SCAN+rVV10": -1.38, "optB88-vdW": -1.05, "RPBE": -0.73}, {"member": "Mo(321)", "rev-vdW-DF2": -1.83, "r²SCAN+rVV10": -2.0, "optB88-vdW": -1.78, "RPBE": -1.77}, {"member": "Ni(111)", "rev-vdW-DF2": -0.75, "r²SCAN+rVV10": -0.72, "optB88-vdW": -0.66, "RPBE": -0.51}, {"member": "Pt(111)", "rev-vdW-DF2": 0.4, "r²SCAN+rVV10": 0.22, "optB88-vdW": 0.48, "RPBE": 0.63}, {"member": "Rh(100)", "rev-vdW-DF2": -0.36, "r²SCAN+rVV10": -0.4, "optB88-vdW": -0.32, "RPBE": -0.28}, {"member": "Rh(111)", "rev-vdW-DF2": -0.29, "r²SCAN+rVV10": -0.38, "optB88-vdW": -0.23, "RPBE": -0.14}, {"member": "Rh(211)", "rev-vdW-DF2": -0.53, "r²SCAN+rVV10": -0.64, "optB88-vdW": -0.42, "RPBE": -0.24}, {"member": "Ru(0001)", "rev-vdW-DF2": -1.12, "r²SCAN+rVV10": -1.27, "optB88-vdW": -1.0, "RPBE": -0.88}, {"member": "Ru(10-11)", "rev-vdW-DF2": -1.03, "r²SCAN+rVV10": -1.09, "optB88-vdW": -0.89, "RPBE": -0.99}, {"member": "Ru(10-15)", "rev-vdW-DF2": -1.1, "r²SCAN+rVV10": -1.17, "optB88-vdW": -0.99, "RPBE": -1.11}, {"member": "W(110)", "rev-vdW-DF2": -2.63, "r²SCAN+rVV10": -2.87, "optB88-vdW": -2.63, "RPBE": -2.61}], "agreement": {"margin": 0.05, "all methods but RPBE": {"on_each_member's_sign": {"agree": 16, "disagree": 0, "too_close_to_tell": 1}, "on_each_pair's_order": {"agree": 125, "disagree": 2, "too_close_to_tell": 9}}, "all methods": {"on_each_member's_sign": {"agree": 16, "disagree": 1}, "on_each_pair's_order": {"agree": 120, "disagree": 9, "too_close_to_tell": 7}}, "r²SCAN+rVV10 against rev-vdW-DF2": {"on_each_member's_sign": {"agree": 17, "disagree": 0}, "on_each_pair's_order": {"agree": 130, "disagree": 1, "too_close_to_tell": 5}, "mean_difference": -0.101, "mean_absolute_difference_as_percent_of_the_mean_size": 12.9, "mean_absolute_difference_in_changes_between_members_as_percent_of_their_mean_size": 11.9}, "optB88-vdW against rev-vdW-DF2": {"on_each_member's_sign": {"agree": 16, "disagree": 0, "too_close_to_tell": 1}, "on_each_pair's_order": {"agree": 129, "disagree": 0, "too_close_to_tell": 7}, "mean_difference": 0.0788, "mean_absolute_difference_as_percent_of_the_mean_size": 8.2, "mean_absolute_difference_in_changes_between_members_as_percent_of_their_mean_size": 6.0}, "RPBE against rev-vdW-DF2": {"on_each_member's_sign": {"agree": 16, "disagree": 1}, "on_each_pair's_order": {"agree": 125, "disagree": 6, "too_close_to_tell": 5}, "mean_difference": 0.154, "mean_absolute_difference_as_percent_of_the_mean_size": 16.3, "mean_absolute_difference_in_changes_between_members_as_percent_of_their_mean_size": 15.5}}}, {"quantity": "the barrier, as the rise from the reactants to the highest of them, the top and the products, in eV", "methods_and_checks": ["Plane-wave PAW DFT. rev-vdW-DF2 made the structures and vibrations, from starts that learned potentials proposed, and r²SCAN+rVV10, optB88-vdW and RPBE are single points on those structures. optB88-vdW is close kin to rev-vdW-DF2, so their agreement shows little, and RPBE has no dispersion, so it binds large fragments too weakly. A star marks what is adsorbed. Each fragment is alone in its cell on a clean face, where a film that grows is crowded and rough. Energies are electronic, with no zero-point energy unless they say so. Against 15 barriers of small molecules on Ru, Rh, Ir and NiAl, derived from measurements (three are those of functionals that match molecular beams, one of them RPBE), the mean absolute error was 0.41 eV (46% of the mean size) in rev-vdW-DF2, 0.50 (55%) in r²SCAN+rVV10, 0.35 (39%) in optB88-vdW and 0.16 (18%) in RPBE. On average rev-vdW-DF2 put the 7 from the gas 0.56 eV (77%) too low, the 5 splittings on the surface 0.29 eV (31%) too low and the 3 recombinations 0.28 eV (22%) too high. In rev-vdW-DF2, 29 differences between them of over 0.2 eV (0.87 on average) were 58% off, and 86% had the right sign. So rev-vdW-DF2 missed our pass mark (0.2 eV and 25%, with differences under 50% off and 85% right in sign). RPBE met it. Trends between faces are barely tested. No measured case had a halogen, a precursor or a large ligand, or was on Mo or a silicide."], "members": [{"member": "Co(0001)", "rev-vdW-DF2": 0.69, "r²SCAN+rVV10": 0.82, "optB88-vdW": 0.73, "RPBE": 0.79}, {"member": "Cu(111)", "rev-vdW-DF2": 1.66, "r²SCAN+rVV10": 1.64, "optB88-vdW": 1.66, "RPBE": 1.86}, {"member": "Ir(100)", "rev-vdW-DF2": 0.9, "r²SCAN+rVV10": 0.98, "optB88-vdW": 0.92, "RPBE": 0.91}, {"member": "Ir(111)", "rev-vdW-DF2": 1.37, "r²SCAN+rVV10": 1.46, "optB88-vdW": 1.39, "RPBE": 1.51}, {"member": "Ir(211)", "rev-vdW-DF2": 0.95, "r²SCAN+rVV10": 0.89, "optB88-vdW": 1.05, "RPBE": 1.33}, {"member": "Mo(110)", "rev-vdW-DF2": 0.04, "r²SCAN+rVV10": 0.0, "optB88-vdW": 0.09, "RPBE": 0.13}, {"member": "Mo(111)", "rev-vdW-DF2": 0.66, "r²SCAN+rVV10": 0.68, "optB88-vdW": 0.77, "RPBE": 0.96}, {"member": "Mo(321)", "rev-vdW-DF2": 0.29, "r²SCAN+rVV10": 0.36, "optB88-vdW": 0.35, "RPBE": 0.45}, {"member": "Ni(111)", "rev-vdW-DF2": 0.95, "r²SCAN+rVV10": 0.97, "optB88-vdW": 1.03, "RPBE": 1.21}, {"member": "Pt(111)", "rev-vdW-DF2": 1.71, "r²SCAN+rVV10": 1.7, "optB88-vdW": 1.76, "RPBE": 1.91}, {"member": "Rh(100)", "rev-vdW-DF2": 1.11, "r²SCAN+rVV10": 1.21, "optB88-vdW": 1.14, "RPBE": 1.15}, {"member": "Rh(111)", "rev-vdW-DF2": 1.25, "r²SCAN+rVV10": 1.3, "optB88-vdW": 1.29, "RPBE": 1.41}, {"member": "Rh(211)", "rev-vdW-DF2": 0.65, "r²SCAN+rVV10": 0.58, "optB88-vdW": 0.75, "RPBE": 1.05}, {"member": "Ru(0001)", "rev-vdW-DF2": 0.98, "r²SCAN+rVV10": 0.98, "optB88-vdW": 1.07, "RPBE": 1.19}, {"member": "Ru(10-11)", "rev-vdW-DF2": 0.54, "r²SCAN+rVV10": 0.62, "optB88-vdW": 0.59, "RPBE": 0.62}, {"member": "Ru(10-15)", "rev-vdW-DF2": 0.6, "r²SCAN+rVV10": 0.71, "optB88-vdW": 0.62, "RPBE": 0.63}, {"member": "W(110)", "rev-vdW-DF2": 0.2, "r²SCAN+rVV10": 0.2, "optB88-vdW": 0.19, "RPBE": 0.24}], "agreement": {"margin": 0.05, "all methods but RPBE": {"on_each_member's_sign": {"agree": 16, "disagree": 0, "too_close_to_tell": 1}, "on_each_pair's_order": {"agree": 122, "disagree": 2, "too_close_to_tell": 12}}, "all methods": {"on_each_member's_sign": {"agree": 16, "disagree": 0, "too_close_to_tell": 1}, "on_each_pair's_order": {"agree": 117, "disagree": 10, "too_close_to_tell": 9}}, "r²SCAN+rVV10 against rev-vdW-DF2": {"on_each_member's_sign": {"agree": 16, "disagree": 0, "too_close_to_tell": 1}, "on_each_pair's_order": {"agree": 123, "disagree": 0, "too_close_to_tell": 13}, "mean_difference": 0.0324, "mean_absolute_difference_as_percent_of_the_mean_size": 6.5, "mean_absolute_difference_in_changes_between_members_as_percent_of_their_mean_size": 13.2}, "optB88-vdW against rev-vdW-DF2": {"on_each_member's_sign": {"agree": 16, "disagree": 0, "too_close_to_tell": 1}, "on_each_pair's_order": {"agree": 125, "disagree": 0, "too_close_to_tell": 11}, "mean_difference": 0.05, "mean_absolute_difference_as_percent_of_the_mean_size": 6.0, "mean_absolute_difference_in_changes_between_members_as_percent_of_their_mean_size": 7.6}, "RPBE against rev-vdW-DF2": {"on_each_member's_sign": {"agree": 16, "disagree": 0, "too_close_to_tell": 1}, "on_each_pair's_order": {"agree": 120, "disagree": 3, "too_close_to_tell": 13}, "mean_difference": 0.165, "mean_absolute_difference_as_percent_of_the_mean_size": 19.2, "mean_absolute_difference_in_changes_between_members_as_percent_of_their_mean_size": 24.8}}}]}